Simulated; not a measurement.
{"formula": "AlTaO4", "space_group": "Pbcn", "property": "orbital make-up of the electronic states", "method": {"name": "r²SCAN, with Löwdin's projections of the states", "program": "our DFT code", "known_error": "In our tests on 61 crystals, our DFT code and VASP agreed within 0.05 eV on a centre and 1 point on a share nine times in ten, but another choice of orbitals often changes a share by 10 to 60% of itself, and typically moves a centre by 0.1 eV, or by 0.3 for an early metal's d and 0.7 for a metal's p."}, "notes": ["Our DFT code projects the states on free atoms' orbitals, made orthogonal by Löwdin's method, and our own script averages over energy, so counts and shares are approximate.", "A shell's centre is the mean energy of the middle 80% of its filled states, over all its element's atoms, and its marks are the means around their 10% and 90% points. Its count includes its share of the bonds, so a formally empty shell has one too.", "What a shell has below the lowest energy that is counted, as in the 2s bands of N, O and F, is left out, so its count can be short.", "Energies are from the valence-band top, and states are counted down to −12 eV. A shell may have gaps between its marks, so its centre is a mean and needn't be a level. Weight in a distant band can pull a mark far out, and the centre too.", "The shares of the highest filled and the lowest empty state are means over any states that are degenerate with them. Those within 0.3 eV can differ, since a flatter band nearby can outweigh that state.", "The rest of the states lies in shells that aren't named, such as most elements' outer s, or in no orbital, as between the atoms. Most metals' empty p shells aren't projected on, so their neighbours' counts and shares take in part of that weight.", "These states are calculated without spin–orbit coupling, which would split Ta 5d.", "The remaining notes are on the crystal's structure and ground state.", "In a wide-gap oxide of Ti, V, Nb, Ta, Mo or W, the gap in r²SCAN is typically 0 to 15% below the measured edge of absorption, by our tests."], "values": {"filled_shells": {"Al 3p": {"electrons_per_atom": 0.6, "centre_eV": -4.17, "lower_mark_eV": -5.8, "upper_mark_eV": -1.9}, "Ta 5d": {"electrons_per_atom": 2.3, "centre_eV": -3.92, "lower_mark_eV": -5.9, "upper_mark_eV": -1.5}, "O 2p": {"electrons_per_atom": 5.0, "centre_eV": -2.66, "lower_mark_eV": -5.4, "upper_mark_eV": -0.6}}, "shares_within_0.3_eV_of_the_valence_band_top_percent": {"O 2p": 96, "Ta 5d": 2, "the rest": 1}, "shares_within_0.3_eV_of_the_conduction_band_bottom_percent": {"Ta 5d": 80, "O 2p": 13, "Al 3p": 1, "the rest": 6}, "shares_of_the_highest_filled_state_percent": {"O 2p": 99, "the rest": 1}, "shares_of_the_lowest_empty_state_percent": {"Ta 5d": 81, "O 2p": 12, "the rest": 7}}, "structure": {"cell": {"a": 4.473, "b": 11.287, "c": 4.758}, "sites": [["Al", "4c", 0, 0.0652, 0.25], ["Ta", "4c", 0, 0.3319, 0.25], ["O", "8d", 0.2261, 0.1873, 0.081], ["O", "8d", 0.2329, 0.0574, 0.577]], "relaxed_in": "r²SCAN", "starting_structure": "a measured one from the Crystallography Open Database"}, "ground_state": {"method": "r²SCAN", "program": "our DFT code", "energy_above_hull_meV_per_atom": 0, "magnetic_order": "none"}, "run_times": {"this_property": ["Our DFT code, r²SCAN single point with density of states (24 atoms, 108 k-points, 780-point k-mesh for the density of states): 24 s on 16 vCPUs (AMD EPYC)."]}}